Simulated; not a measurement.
{"formula": "Ca2NbVO6", "space_group": "P2_1/c", "property": "magnetic ordering temperature, exchange couplings and magnons", "method": {"name": "r²SCAN+U (U = 1 eV on V) fit to collinear orders' energies, with a classical Monte Carlo", "program": "The DFT code and UppASD 6.0.2", "known_error": "On oxides and fluorides with a U it was mostly too low, and came within a quarter of the measured ordering temperature for 7 of 9 in our first test but only 1 of 11 in a second, where it gave 0.1 to 2 times the measured one, and it was far too high for a ferromagnetic iodide."}, "notes": ["These values belong to the calculated collinear order, which may well not be the real one, and another order would have others.", "The couplings are from the energies of collinear orders, with the relaxed crystal held. 17 runs were made, in cells of up to 40 atoms. The k-meshes have 18 to 36 points.", "The model leaves out anisotropy, which can hold a collinear order against a small gain.", "The Curie–Weiss temperature is much rougher than an ordering temperature, and can have the wrong sign where couplings compete.", "A coupling's neighbours are the number of such pairs that an atom of its first site has, on average.", "With the same couplings, quantum spins S would have mean-field and Curie–Weiss temperatures (S + 1)/S times as large as these classical ones.", "With a U the couplings and magnons may still be too strong. Classical spins order too low, which can hide that in the temperature.", "The remaining notes are on the crystal's structure and ground state.", "In our tests on oxides, the gap in r²SCAN with a U missed measured ones by 0.5 eV on average, and was about as often too wide as too narrow.", "r²SCAN+U can choose the wrong magnetic order, or give one to a crystal that really has none."], "caution": "Some of these results are doubtful; see the notes after them.", "structure": {"cell": {"a": 5.44, "b": 5.563, "c": 9.417, "beta": 125.25}, "sites": [["Ca", "4e", 0.2631, 0.048, 0.751], ["Nb", "2a", 0, 0, 0], ["V", "2d", 0.5, 0, 0.5], ["O", "4e", 0.1634, 0.0255, 0.2507], ["O", "4e", 0.2477, 0.7129, 0.0479], ["O", "4e", 0.3393, 0.2073, 0.0446]], "relaxed_in": "r²SCAN+U (U = 1 eV on V)", "starting_structure": "a calculated one from the Alexandria database"}, "values": {"neel_temperature_K": null, "mean_field_temperature_K": null, "curie_weiss_temperature_K": -29, "model_keeps_the_order": false, "magnon_bandwidth_meV": null, "mean_spins_with_what_they_induce_μB": {"V": 2.0}, "chief_couplings": [{"pair": "V–V", "distance_Å": 5.44, "neighbours": 2, "spins": "opposed", "J_meV": -1.31}, {"pair": "V–V", "distance_Å": 5.47, "neighbours": 8, "spins": "half opposed", "J_meV": 0.44}, {"pair": "V–V", "distance_Å": 5.56, "neighbours": 2, "spins": "opposed", "J_meV": -2.12}, {"pair": "V–V", "distance_Å": 7.69, "neighbours": 2, "spins": "parallel", "J_meV": -0.93}, {"pair": "V–V", "distance_Å": 7.78, "neighbours": 2, "spins": "parallel", "J_meV": -1.12}]}, "ground_state": {"method": "r²SCAN+U", "program": "dft", "energy_above_hull_meV_per_atom": 0, "magnetic_order": "antiferromagnetic"}, "notes_on_the_results": {"notes": ["They are fitted to E = −Σ J e·e over pairs of unit vectors, so a positive J favours parallel spins. There are 6 couplings, out to 7.8 Å, which take in those of longer bonds. The fit misses the energies by 0.07 meV per spin, where those energies span 10 meV per spin. One of the orders lies 1.9 meV per spin below the calculated order.", "All of one atom's couplings add up to: V +2.76 meV. In such a sum each counts as positive where it favours this order. In the model, parallel spins lie 5.1 meV per spin above this order, with the structure held.", "Cooled in UppASD, the model ends in a spiral or canted state, 2.0 meV per spin below this order. That gain is 59.4% of the cooled state's energy. In that state the V–V pairs at 7.69 Å that are parallel in this order have a mean cosine of −1.00, and the V–V pairs at 7.78 Å that are parallel in this order have a mean cosine of −0.18.", "In a classical Monte Carlo (UppASD) the cooled state orders at 14 K, against 26 K in mean field. Since that state isn't the collinear order that was calculated, neither of its temperatures is given as a value."]}, "run_times": {"this_property": ["r²SCAN+U single point, 16 runs (spin-polarised): from 14 s (20 atoms, 36 k-points) to 70 s (40 atoms, 24 k-points) on 16 vCPUs (AMD EPYC), summing to 9.9 min.", "r²SCAN+U single point (20 atoms, 36 k-points, spin-polarised): 43 s on 4 vCPUs (AMD EPYC).", "UppASD, classical Heisenberg Monte Carlo temperature scan with the model's ground state (4 spins and 32 couplings per cell, supercells of some thousands of spins): 32 s on 16 vCPUs (AMD EPYC).", "Together these used 2.8 vCPU-hours."]}}